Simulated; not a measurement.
{"formula": "VRuRh", "space_group": "P6_3/mmc", "property": "orbital make-up of the electronic states", "method": {"name": "r²SCAN, with Löwdin's projections of the states", "program": "our DFT code", "known_error": "In our tests on 61 crystals, our DFT code and VASP agreed within 0.05 eV on a centre and 1 point on a share nine times in ten, but another choice of orbitals often changes a share by 10 to 60% of itself, and typically moves a centre by 0.1 eV, or by 0.3 for an early metal's d and 0.7 for a metal's p."}, "notes": ["Our DFT code projects the states on free atoms' orbitals, made orthogonal by Löwdin's method, and our own script averages over energy, so counts and shares are approximate.", "A shell's centre is the mean energy of the middle 80% of its filled states, over all its element's atoms, and its marks are the means around their 10% and 90% points. Its count includes its share of the bonds, so a formally empty shell has one too.", "Energies are from the Fermi level, and states are counted down to −12 eV, or −17 for V 3d. A shell may have gaps between its marks, so its centre is a mean and needn't be a level. Weight in a distant band can pull a mark far out, and the centre too.", "Densities of states are of both spins, and are converged to about 5%, except beside narrow peaks and in dips. Those at the Fermi level are averaged over about 0.1 eV, so beside a steep edge they take in its tail.", "The rest of the states lies in shells that aren't named, such as most elements' outer s, or in no orbital, as between the atoms. Most metals' empty p shells aren't projected on, so their neighbours' counts and shares take in part of that weight."], "values": {"filled_shells": {"V 3d": {"electrons_per_atom": 3.8, "centre_eV": -2.46, "lower_mark_eV": -5.1, "upper_mark_eV": -0.6}, "Ru 4d": {"electrons_per_atom": 7.3, "centre_eV": -2.87, "lower_mark_eV": -5.3, "upper_mark_eV": -1.0}, "Rh 4d": {"electrons_per_atom": 8.2, "centre_eV": -3.63, "lower_mark_eV": -5.4, "upper_mark_eV": -1.4}}, "states_at_the_fermi_level_per_eV_per_atom": 0.57, "mean_states_per_eV_per_atom_in_ranges_from_the_fermi_level": {"−1.5 to 0 eV": 0.93, "−0.3 to 0 eV": 0.38, "0 to 0.3 eV": 0.78, "0 to 1.5 eV": 1.27}, "shares_at_the_fermi_level_percent": {"V 3d": 42, "Rh 4d": 20, "Ru 4d": 19, "the rest": 20}, "states_at_the_fermi_level_per_eV_per_atom_of_its_element": {"V 3d": 0.72, "Ru 4d": 0.32, "Rh 4d": 0.34}}, "structure": {"cell": {"a": 4.197, "c": 5.294}, "sites": [["V", "2c", "1/3", "2/3", 0.25], ["Ru", "2a", 0, 0, 0], ["Rh", "2d", "1/3", "2/3", 0.75]], "relaxed_in": "r²SCAN", "starting_structure": "a calculated one from the Alexandria database"}, "ground_state": {"method": "r²SCAN", "program": "our DFT code", "energy_above_hull_meV_per_atom": 37, "magnetic_order": "none"}, "notes_on_the_results": {"notes": ["Within 1.5 eV of the Fermi level the density of states, per eV and atom and averaged over about 0.1 eV, is highest (2.26) at +0.95 eV. Within 1.5 eV of the Fermi level it is lowest (0.35) at −0.20 eV."]}, "run_times": {"this_property": ["Our DFT code, r²SCAN single point with density of states (6 atoms, 700 k-points, 4,212-point k-mesh for the density of states): 27 s on 4 vCPUs (Intel Xeon)."]}}